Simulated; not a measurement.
{"formula": "K2Fe(SeO4)2·2H2O", "space_group": "P-1", "property": "magnetic ground state among collinear orders", "method": {"name": "r²SCAN+U (U = 2.5 eV on Fe)", "program": "dft", "known_error": "On oxides and halides with a U in our tests, it told rightly whether a magnet has a net moment or is an antiferromagnet in 158 of 184, missed measured ordered moments by 0.3 μB on average, and gave an order to 10 of 11 that really have none. Its competing phases and elements may have used any of our builds. Put on one zero, their energies agreed within 0.13 meV per atom in nine of ten, but about one magnetic run in fifty ended in another state."}, "notes": ["The moments are spins alone, and a site's is that within a sphere whose radius is about 0.4 of its atom's shortest bond.", "In our tests on oxides, the gap in r²SCAN with a U missed measured ones by 0.5 eV on average, and was about as often too wide as too narrow."], "caution": "Some of these results are doubtful; see the notes after them.", "structure": {"cell": {"a": 5.605, "b": 6.526, "c": 7.471, "alpha": 110.66, "beta": 96.85, "gamma": 105.08}, "sites": [["K", "2i", 0.281, 0.681, 0.2611], ["Fe", "1a", 0, 0, 0], ["H", "2i", 0.132, 0.9868, 0.6824], ["H", "2i", 0.15, 0.156, 0.394], ["Se", "2i", 0.3635, 0.6939, 0.7725], ["O", "2i", 0.0352, 0.009, 0.2936], ["O", "2i", 0.146, 0.7233, 0.9054], ["O", "2i", 0.2701, 0.4251, 0.6135], ["O", "2i", 0.3671, 0.2553, 0.0753], ["O", "2i", 0.397, 0.8765, 0.6644]], "relaxed_in": "r²SCAN+U (U = 2.5 eV on Fe)", "starting_structure": "a calculated one from the Open Quantum Materials Database"}, "values": {"magnetic_order": "antiferromagnetic", "kind_of_order_is_decided_in_this_method": true, "net_moment_μB_per_formula_unit": 0.0, "site_moments_μB": {"Fe": [3.5, -3.5]}, "list_of_orders": [{"order": "the ground state's order (spins opposed in all of the Fe–Fe pairs at 5.61 Å, all at 6.53 Å and all at 7.47 Å)", "energy_meV_per_magnetic_atom": -3.8}, {"order": "spins opposed in all of the Fe–Fe pairs at 5.61 Å, none at 6.53 Å and all at 7.47 Å", "energy_meV_per_magnetic_atom": -3.8}, {"order": "spins opposed in all of the Fe–Fe pairs at 5.61 Å, none at 6.53 Å and none at 7.47 Å", "energy_meV_per_magnetic_atom": -3.7}, {"order": "spins opposed in all of the Fe–Fe pairs at 5.61 Å, all at 6.53 Å and none at 7.47 Å", "energy_meV_per_magnetic_atom": -3.7}, {"order": "parallel spins", "energy_meV_per_magnetic_atom": 0}]}, "ground_state": {"method": "r²SCAN+U", "program": "dft", "energy_above_hull_meV_per_atom": 20}, "notes_on_the_results": {"notes": ["By their coarse meshes of k-points, the list's energies can be several meV off.", "Spins are opposed in all of the Fe–Fe pairs at 5.61 Å and in all at 6.53 Å. The spins form alternating (1 −1 1) layers, 4.1 Å apart.", "This is the lowest state found from nine collinear starts. The list's distances and energies, per Fe, are from rougher runs with fewer k-points, on the structure relaxed from parallel spins. With the full k-points, and relaxed only where that promised a gain, this state lies 3.8 meV per Fe below parallel spins. Relaxing this order promised next to no gain, so its structure is the one to which the parallel start relaxed. The list leaves out further states, from −0.2 up.", "The electrons with a U may settle in several states, and this is the lowest that a search found in this cell."]}}